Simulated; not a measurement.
{"formula": "Ti5FeIr4", "space_group": "P4/mmm", "property": "Mössbauer parameters", "of": {"nucleus": "193Ir"}, "method": {"name": "r²SCAN", "program": "dft", "known_error": "These runs use the DFT code's usual PAW data, as the ground state did."}, "notes": ["The hyperfine field rests on the calculated magnetic order, leaves out its orbital and dipolar parts, which can be as large, and isn't given as a value. It has hardly been tested at this nucleus, and may be several times off.", "Spin–orbit coupling is left out, which can move the gradients at and beside Ir. In our tests it moved some heavy elements' by next to nothing, and Bi's in Bi₂Se₃ by over half.", "The gradients are those of the magnetic state, whose order, uneven filling of the orbitals or slight distortion can give a site a gradient or an asymmetry that the structure's symmetry forbids.", "The remaining notes are on the crystal's structure and ground state.", "r²SCAN puts the magnetic metals Cr, Fe and Co too low in energy beside many of their compounds, so one that has been made can seem unstable, most of all where that element is among its competing phases.", "r²SCAN can give a metal moments that are too large, or that the real one lacks, and can choose the wrong order."], "values": {"sites": {"Ir1": {"isomer_shift_mm_per_s": 1.26, "quadrupole_splitting_mm_per_s": 0.69, "Vzz_1e21_V_per_m2": 4.44, "asymmetry": 0, "Vzz_axis": "along c", "contact_hyperfine_field_T": null}, "Ir2": {"isomer_shift_mm_per_s": 1.36, "quadrupole_splitting_mm_per_s": 0.4, "Vzz_1e21_V_per_m2": 2.57, "asymmetry": 0, "Vzz_axis": "along c", "contact_hyperfine_field_T": null}}, "mean_isomer_shift_mm_per_s": 1.31}, "structure": {"cell": {"a": 2.961, "c": 16.594}, "sites": [["Ti", "1a", 0, 0, 0], ["Ti", "2g", 0, 0, 0.2072], ["Ti", "2g", 0, 0, 0.4109], ["Fe", "1d", 0.5, 0.5, 0.5], ["Ir", "2h", 0.5, 0.5, 0.1062], ["Ir", "2h", 0.5, 0.5, 0.3094]], "relaxed_in": "r²SCAN", "starting_structure": "a calculated one from the Alexandria database"}, "ground_state": {"method": "r²SCAN", "program": "dft", "energy_above_hull_meV_per_atom": 38, "magnetic_order": "ferromagnetic"}, "notes_on_the_results": {"notes": ["The parameters are for atoms at rest. Velocities are for the γ ray of 73 keV. The splitting has the sign of eQVzz, for the ground level's tabulated quadrupole moment Q of +751 mb (Stone, IAEA, INDC(NDS)-0833, 2021). A site's number counts its element's sites in the structure's order.", "At Ir1 the calculation gives a contact hyperfine field of −3.3 T, counted as positive along the crystal's net spin moment.", "At Ir2 the calculation gives a contact hyperfine field of +21.8 T, counted as positive along the crystal's net spin moment.", "By Löwdin's projections in the DFT code, Ir1's d orbitals hold 8.00 electrons, and dxy + dx²−y² − (dxz + dyz)/2 − dz² is −0.11, with z along the axis of Vzz; Ir2's d orbitals hold 8.00 electrons, and dxy + dx²−y² − (dxz + dyz)/2 − dz² is −0.04, with z along the axis of Vzz. These counts move charge from anions to cations, so they compare only between sites with like neighbours, and to about 0.03 electron. A positive imbalance makes Vzz more positive, but uneven p orbitals, which aren't counted, often outweigh it.", "The isomer shift is against Ir metal, from the density at the nucleus by a straight line that is fitted to the measured shifts of 7 sites. So few sites make the known error itself unsure, and five of them are complex ions, which we calculated in salts of our own choice."]}, "run_times": {"this_property": ["r²SCAN single point with electric field gradients (10 atoms, 2,700 k-points, spin-polarised): 79 s on 16 vCPUs (Intel Xeon).", "r²SCAN single point with electric field gradients on a coarser k-mesh as a check (10 atoms, 1,350 k-points, spin-polarised): 3.4 min on 4 vCPUs (Intel Xeon).", "r²SCAN single point (10 atoms, 1,152 k-points, spin-polarised): 97 s on 16 vCPUs (Intel Xeon).", "Together these used 60 vCPU-minutes."]}}